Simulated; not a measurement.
{"formula": "AlPO4", "space_group": "I-4", "property": "large polarons", "method": {"name": "r²SCAN, by Fröhlich's model and Feynman's solution of it, from the band masses, the Born charges and the vibrations at Γ", "program": "dft", "known_error": "In our tests on six simple semiconductors and halides, the electrons' coupling lay within 20% of the value that follows from measurements in five (listed by Devreese, arXiv:cond-mat/0004497) and was half of it in CuCl (whose measured phonon we took from memory), and holes, edges of d or f bands and compounds of Pb, Bi or Po weren't tested."}, "notes": ["Masses are in electron masses, at the polar phonons' energy from each band edge, and α is the Fröhlich coupling. The model leaves out short-range forces, which can trap a carrier whatever its α.", "The remaining notes are on the crystal's structure and ground state.", "A real form can lie above another if it is made at high pressure or temperature. DFT can also misrank two forms, as r²SCAN puts rutile above anatase, and hcp Co above bcc.", "The gap in r²SCAN is typically 20 to 30% too narrow, by our tests."], "caution": "The crystal's structure or ground state is in some doubt; see the notes after the results.", "values": {"electron_frohlich_coupling": 1.93, "electron_polaron_binding_meV": 186, "electron_polaron_mass_m_e": 0.82, "hole_frohlich_coupling": 5.92, "hole_polaron_binding_meV": null, "hole_polaron_mass_m_e": null, "mean_longitudinal_polar_phonon_meV": 94}, "structure": {"cell": {"a": 5.003, "c": 7.388}, "sites": [["Al", "2a", 0, 0, 0], ["P", "2c", 0, 0.5, 0.25], ["O", "8g", 0.0995, 0.2696, 0.1323]], "relaxed_in": "r²SCAN", "starting_structure": "a calculated one from the Materials Project"}, "ground_state": {"method": "r²SCAN", "program": "dft", "energy_above_hull_meV_per_atom": 7, "magnetic_order": "none"}, "notes_on_the_results": {"notes": ["ε∞ is 2.09 and ε₀ is 3.66, and 1/ε∞ − 1/ε₀, as a mean over directions, is 0.205. The longitudinal polar modes that screen most lie between 63 and 154 meV.", "Electrons, at Γ: the conductivity mass is 0.57, and α uses ⟨√m⟩² = 0.57. Summed over the polar modes, α is 1.93, and with a mean phonon of 94 meV the length √(ħ/2mω) is 8.5 Å. The polaron is bound by 186 meV, and its mass is 0.82.", "Holes, at Γ: the conductivity mass is 5.4, and α uses ⟨√m⟩² = 5.3, over 2 bands. Summed over the polar modes, α is 5.92, and with a mean phonon of 94 meV the length √(ħ/2mω) is 2.8 Å. The polaron is bound by 621 meV, and its mass is 38. The bands' mixing, which is left out, would make the polaron heavier. The polaron's binding and mass count as no value, since so strongly coupled a carrier may well trap itself and hop, which a large polaron's model doesn't describe.", "The remaining notes are on the crystal's structure and ground state.", "The crystal lies 7 meV per atom above another structure of this formula, a measured one (COD 9010367) in space group P3_121."]}, "run_times": {"this_property": ["r²SCAN DFPT Γ-point phonons, permittivity and Born charges with their ground state (6 atoms, 5×5×5 k-mesh, further k-points of its own for the field's response): 17 s on 16 vCPUs (Intel Xeon).", "r²SCAN single point with band energies (6 atoms, 5×5×5 k-mesh, bands at 49 k-points): 8 s on 4 vCPUs (Intel Xeon).", "Together these used 5.1 vCPU-minutes."]}}